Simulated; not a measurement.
{"formula": "Sr3Ti2O7", "space_group": "I4/mmm", "property": "the gap in a hybrid made for molecules, with unscreened exchange at long range", "method": {"name": "a long-range corrected hybrid, starting from the crystal as relaxed in r²SCAN", "program": "dft", "settings": {"hybrid": "CAM-B3LYP"}, "run_in": "CAM-B3LYP", "as_run": ["The DFT code calculated the crystal as relaxed in r²SCAN, with no atom moved, in CAM-B3LYP, which has 19% exact exchange at short range and 65% at long range, with parameters fitted to molecules."], "in_general": "CAM-B3LYP (Yanai et al., 2004) and LC-ωPBE (Vydrov and Scuseria, 2006) lack a crystal's screening. Spin–orbit coupling and zero-point motion are left out. Allowing for those, in our tests CAM-B3LYP's gaps were 1 to 3 eV too wide in semiconductors and main-group oxides, and LC-ωPBE's 4 to 5, reaching 5 and 7 with partly filled d shells. CAM-B3LYP was within about 1 eV in alkali halides and alkaline-earth fluorides. The DFT code gives the levels and the moments. Our own scripts find the band edges, taking levels between the k-mesh's points from a like hybrid of shorter range."}, "notes": ["The DFT code calculated the crystal as relaxed in r²SCAN, with no atom moved, in CAM-B3LYP, which has 19% exact exchange at short range and 65% at long range, with parameters fitted to molecules."], "values": {"band_gap_by_CAM-B3LYP_in_eV": 6.53}, "structure": {"cell": {"a": 3.902, "c": 20.343}, "sites": [["Sr", "2a", 0, 0, 0], ["Sr", "4e", 0, 0, 0.1843], ["Ti", "4e", 0, 0, 0.4024], ["O", "2b", 0, 0, 0.5], ["O", "4e", 0, 0, 0.3064], ["O", "8g", 0, 0.5, 0.0961]], "relaxed_in": "r²SCAN", "starting_structure": "a measured one from the Crystallography Open Database"}, "notes_on_the_results": {"notes": ["Band gap (CAM-B3LYP): 6.53 eV, indirect, from the zone-boundary point k = (0.5, 0.5, 0) to Γ. The least direct gap is 6.74 eV, at Γ. r²SCAN's own gap is 2.35 eV, and its least direct gap is 2.62 eV. Here k is in the reciprocal axes of the conventional cell."]}, "run_times": {"this_calculation": ["CAM-B3LYP single point (12 atoms, 64 k-points): 6.0 min on 16 vCPUs (AMD EPYC).", "The DFT code, double-range-separated hybrid single point with band energies (12 atoms, 64 k-points, bands at 4 k-points): 12 min on 16 vCPUs (Intel Xeon).", "Together these used 4.8 vCPU-hours."]}}